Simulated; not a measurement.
{"series": "MoO2(acac)* → MoO(acac)* + O* (acac is acetylacetonate, C5H7O2), on the clean faces of conductors", "what_changes": "the face", "about": "These values are gathered from the members' own records, and the series may have further members that aren't given here. A pair of members is compared in the methods that have both. The methods disagree on it if two put it in opposite orders, each by more than any stated margin, and it's otherwise too close to tell if one is within that margin. Signs are counted likewise. A percentage is null where the mean size is within the margin. Agreement between methods doesn't show that they're right.", "quantities": [{"quantity": "the reaction's energy, in eV", "methods_and_checks": ["Plane-wave PAW DFT. rev-vdW-DF2 made the structures and vibrations, from starts that learned potentials proposed, and r²SCAN+rVV10, optB88-vdW and RPBE are single points on those structures. optB88-vdW is close kin to rev-vdW-DF2, so their agreement shows little, and RPBE has no dispersion, so it binds large fragments too weakly. A star marks what is adsorbed. Each fragment is alone in its cell on a clean face, where a film that grows is crowded and rough. Energies are electronic, with no zero-point energy unless they say so. Against 9 binding energies of H, O and small molecules on Ru, Rh and Ir, derived from measurements, the mean absolute error was 0.33 eV (29% of the mean size) in rev-vdW-DF2, 0.49 (43%) in r²SCAN+rVV10, 0.33 (29%) in optB88-vdW and 0.29 (25%) in RPBE. In rev-vdW-DF2, all of them were too strong. RPBE's error is mostly that of NH₃ and two alkanes, which it binds too weakly or not at all. In rev-vdW-DF2, 7 differences between them of over 0.2 eV (0.61 on average) were 25% off, and 100% had the right sign. So rev-vdW-DF2 missed our pass mark (0.2 eV and 25%, with differences under 50% off and 85% right in sign). Trends between faces are barely tested. No measured case had a halogen, a precursor or a large ligand, or was on Mo or a compound. In all 26 whole reactions that were checked against tabulated enthalpies (of metal halides, carbonyls and RuO₄), all four methods put the way from the gaseous precursor to the film too far uphill, by a mean 1.6 to 1.9 eV a molecule (47% to 57% of the mean size). Their spread doesn't show this error, and how it's shared among the steps is unknown."], "members": [{"member": "Mo(110)", "rev-vdW-DF2": -0.91, "r²SCAN+rVV10": -0.95, "optB88-vdW": -1.0, "RPBE": -1.32}, {"member": "Mo(111)", "rev-vdW-DF2": -0.11, "r²SCAN+rVV10": -0.09, "optB88-vdW": -0.08, "RPBE": -0.04}, {"member": "Mo(321)", "rev-vdW-DF2": -0.87, "r²SCAN+rVV10": -0.92, "optB88-vdW": -0.94, "RPBE": -0.99}], "agreement": {"margin": 0.05, "all methods but RPBE": {"on_each_member's_sign": {"agree": 3, "disagree": 0}, "on_each_pair's_order": {"agree": 2, "disagree": 0, "too_close_to_tell": 1}}, "all methods": {"on_each_member's_sign": {"agree": 2, "disagree": 0, "too_close_to_tell": 1}, "on_each_pair's_order": {"agree": 2, "disagree": 0, "too_close_to_tell": 1}}, "r²SCAN+rVV10 against rev-vdW-DF2": {"on_each_member's_sign": {"agree": 3, "disagree": 0}, "on_each_pair's_order": {"agree": 2, "disagree": 0, "too_close_to_tell": 1}, "mean_difference": -0.0233, "mean_absolute_difference_as_percent_of_the_mean_size": 5.8, "mean_absolute_difference_in_changes_between_members_as_percent_of_their_mean_size": 8.8}, "optB88-vdW against rev-vdW-DF2": {"on_each_member's_sign": {"agree": 3, "disagree": 0}, "on_each_pair's_order": {"agree": 2, "disagree": 0, "too_close_to_tell": 1}, "mean_difference": -0.0433, "mean_absolute_difference_as_percent_of_the_mean_size": 10.1, "mean_absolute_difference_in_changes_between_members_as_percent_of_their_mean_size": 15.0}, "RPBE against rev-vdW-DF2": {"on_each_member's_sign": {"agree": 2, "disagree": 0, "too_close_to_tell": 1}, "on_each_pair's_order": {"agree": 2, "disagree": 0, "too_close_to_tell": 1}, "mean_difference": -0.153, "mean_absolute_difference_as_percent_of_the_mean_size": 31.7, "mean_absolute_difference_in_changes_between_members_as_percent_of_their_mean_size": 60.0}}}, {"quantity": "the barrier, as the rise from the reactants to the highest of them, the top and the products, in eV", "methods_and_checks": ["Plane-wave PAW DFT. rev-vdW-DF2 made the structures and vibrations, from starts that learned potentials proposed, and r²SCAN+rVV10, optB88-vdW and RPBE are single points on those structures. optB88-vdW is close kin to rev-vdW-DF2, so their agreement shows little, and RPBE has no dispersion, so it binds large fragments too weakly. A star marks what is adsorbed. Each fragment is alone in its cell on a clean face, where a film that grows is crowded and rough. Energies are electronic, with no zero-point energy unless they say so. Against 15 barriers of small molecules on Ru, Rh, Ir and NiAl, derived from measurements (three are those of functionals that match molecular beams, one of them RPBE), the mean absolute error was 0.41 eV (46% of the mean size) in rev-vdW-DF2, 0.50 (55%) in r²SCAN+rVV10, 0.35 (39%) in optB88-vdW and 0.16 (18%) in RPBE. On average rev-vdW-DF2 put the 7 from the gas 0.56 eV (77%) too low, the 5 splittings on the surface 0.29 eV (31%) too low and the 3 recombinations 0.28 eV (22%) too high. In rev-vdW-DF2, 29 differences between them of over 0.2 eV (0.87 on average) were 58% off, and 86% had the right sign. So rev-vdW-DF2 missed our pass mark (0.2 eV and 25%, with differences under 50% off and 85% right in sign). RPBE met it. Trends between faces are barely tested. No measured case had a halogen, a precursor or a large ligand, or was on Mo or a silicide. In all 26 whole reactions that were checked against tabulated enthalpies (of metal halides, carbonyls and RuO₄), all four methods put the way from the gaseous precursor to the film too far uphill, by a mean 1.6 to 1.9 eV a molecule (47% to 57% of the mean size). Their spread doesn't show this error, and how it's shared among the steps is unknown."], "members": [{"member": "Mo(110)", "rev-vdW-DF2": 0.22, "r²SCAN+rVV10": 0.3, "optB88-vdW": 0.12, "RPBE": 0.0}, {"member": "Mo(111)", "rev-vdW-DF2": 0.73, "r²SCAN+rVV10": 0.91, "optB88-vdW": 0.78, "RPBE": 0.69}, {"member": "Mo(321)", "rev-vdW-DF2": 0.28, "r²SCAN+rVV10": 0.32, "optB88-vdW": 0.25, "RPBE": 0.11}], "agreement": {"margin": 0.05, "all methods but RPBE": {"on_each_member's_sign": {"agree": 3, "disagree": 0}, "on_each_pair's_order": {"agree": 2, "disagree": 0, "too_close_to_tell": 1}}, "all methods": {"on_each_member's_sign": {"agree": 2, "disagree": 0, "too_close_to_tell": 1}, "on_each_pair's_order": {"agree": 2, "disagree": 0, "too_close_to_tell": 1}}, "r²SCAN+rVV10 against rev-vdW-DF2": {"on_each_member's_sign": {"agree": 3, "disagree": 0}, "on_each_pair's_order": {"agree": 2, "disagree": 0, "too_close_to_tell": 1}, "mean_difference": 0.1, "mean_absolute_difference_as_percent_of_the_mean_size": 24.4, "mean_absolute_difference_in_changes_between_members_as_percent_of_their_mean_size": 27.5}, "optB88-vdW against rev-vdW-DF2": {"on_each_member's_sign": {"agree": 3, "disagree": 0}, "on_each_pair's_order": {"agree": 3, "disagree": 0}, "mean_difference": -0.0267, "mean_absolute_difference_as_percent_of_the_mean_size": 14.6, "mean_absolute_difference_in_changes_between_members_as_percent_of_their_mean_size": 29.4}, "RPBE against rev-vdW-DF2": {"on_each_member's_sign": {"agree": 2, "disagree": 0, "too_close_to_tell": 1}, "on_each_pair's_order": {"agree": 3, "disagree": 0}, "mean_difference": -0.143, "mean_absolute_difference_as_percent_of_the_mean_size": 35.0, "mean_absolute_difference_in_changes_between_members_as_percent_of_their_mean_size": 35.3}}}]}